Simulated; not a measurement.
{"formula": "C13H17BrCl2N2OPtS", "space_group": "P-1", "property": "refractive index and optical absorption", "method": {"name": "r²SCAN+rVV10 by independent particles, moved to HSE06's gap, without excitons, local fields, phonons or spin–orbit coupling", "program": "dft", "known_error": "In our tests on three crystals of molecules or rare-gas atoms the refractive index was 6 to 9% too high, partly because their relaxed cells are denser than the measured ones."}, "notes": ["If p, d or f levels of Pt form a band edge, spin–orbit coupling mixes them, which can brighten a weak or forbidden transition, though not one that parity forbids, and can shrink the spread between polarisations.", "If this gap lies between the filled and the empty d levels of Pt, excitations within that shell can absorb light far below it.", "The onsets rest on HSE06's gap, which is too narrow in such crystals, and leave out excitons, which lower a real edge and so take back much of that error, or reverse it. In our two tests, that gap lay 0.3 and 0.4 eV above the measured edge of absorption.", "Coordinates of k are in the reciprocal axes of the conventional cell.", "The remaining notes are on the crystal's structure and ground state.", "In a crystal of molecules, the gap in r²SCAN+rVV10 was typically 35 to 45% narrower than by G₀W₀ in our tests."], "caution": "Some of these results are doubtful; see the notes after them.", "structure": {"cell": {"a": 7.706, "b": 9.982, "c": 11.001, "alpha": 91.66, "beta": 97.91, "gamma": 98.62}, "sites": [["N", "2i", 0.1791, 0.0073, 0.3076], ["N", "2i", 0.2855, 0.0741, 0.4941], ["H", "2i", 0.0716, 0.6876, 0.7626], ["H", "2i", 0.0574, 0.8055, 0.3423], ["H", "2i", 0.062, 0.462, 0.1939], ["H", "2i", 0.089, 0.526, 0.6959], ["H", "2i", 0.1348, 0.1067, 0.1467], ["H", "2i", 0.1455, 0.6059, 0.4683], ["H", "2i", 0.1737, 0.4156, 0.9916], ["H", "2i", 0.1972, 0.8914, 0.5816], ["H", "2i", 0.1853, 0.9421, 0.8529], ["H", "2i", 0.2621, 0.9756, 0.138], ["H", "2i", 0.3058, 0.6142, 0.3616], ["H", "2i", 0.3611, 0.5608, 0.515], ["H", "2i", 0.2723, 0.179, 0.6594], ["H", "2i", 0.4377, 0.2515, 0.5738], ["H", "2i", 0.4577, 0.3299, 1.004], ["H", "2i", 0.4648, 0.0919, 0.931], ["H", "2i", 0.5341, 0.8978, 0.3443], ["Pt", "2i", 0.3712, 0.29, 0.3154], ["C", "2i", 0.0005, 0.4128, 0.2679], ["C", "2i", 0.0193, 0.0918, 0.8767], ["C", "2i", 0.0201, 0.2259, 0.9166], ["C", "2i", 0.1343, 0.9002, 0.3796], ["C", "2i", 0.1461, 0.0034, 0.173], ["C", "2i", 0.1763, 0.3119, 0.9612], ["C", "2i", 0.1828, 0.0463, 0.8826], ["C", "2i", 0.2005, 0.9427, 0.4971], ["C", "2i", 0.2553, 0.5625, 0.4383], ["C", "2i", 0.272, 0.1149, 0.3777], ["C", "2i", 0.3369, 0.2634, 0.9664], ["C", "2i", 0.3402, 0.1305, 0.9267], ["C", "2i", 0.371, 0.1568, 0.6029], ["O", "2i", 0.0876, 0.326, 0.4891], ["S", "2i", 0.1715, 0.3916, 0.389], ["Br", "2i", 0.1976, 0.7027, 0.0912], ["Cl", "2i", 0.4226, 0.8257, 0.7627], ["Cl", "2i", 0.5038, 0.4915, 0.2343]], "relaxed_in": "r²SCAN+rVV10", "starting_structure": "a measured one from the Crystallography Open Database"}, "values": {"refractive_index_at_long_wavelengths": 1.8, "electronic_permittivity": 3.25, "refractive_index_at_589_nm": 1.84, "refractive_index_at_589_nm_by_polarisation": {"at 15° from c": 1.76, "at 40° from a": 1.86, "at 34° from b": 1.9}, "birefringence_at_long_wavelengths": 0.133, "birefringence_at_589_nm": 0.15, "abbe_number": 29, "onset_of_direct_absorption_at_1_per_μm_eV": 4.9, "onset_above_band_gap_eV": 0.16, "onset_of_direct_absorption_at_10_per_μm_eV": 5.29, "direct_absorption_at_589_nm_per_μm": 0, "efficiency_of_an_ideal_solar_cell_0.5_μm_thick_by_direct_absorption_percent": 0.0}, "ground_state": {"method": "r²SCAN+rVV10", "program": "dft", "energy_above_hull_meV_per_atom": 239, "magnetic_order": "none"}, "notes_on_the_results": {"notes": ["Every transition is moved up by 0.97 eV, which makes the least direct gap 4.82 eV, as in HSE06. The band gap in HSE06 is 4.74 eV, and without phonons nothing is absorbed between the two.", "The transition across r²SCAN+rVV10's least direct gap, at the zone-boundary point k = (0, 0.5, 0), is forbidden or nearly so: its Kane energy 2|p|²/m is under 0.01 eV. The first transition at that point whose mean Kane energy is 1 eV or more lies 0.64 eV higher.", "Some polarisation reaches 1 per μm at 4.82 eV, and at 5.13 eV all of them do, a spread of 0.31 eV. The first polarisation lies at 15° from b and the last at 9° from c, 66° apart. In between, the strongest absorption falls back to 0.87 per μm, at 4.87 eV.", "Up to 12 eV, the mean ε₂, smoothed by 0.1 eV, has peaks of 5.0 at 5.8 eV, 3.4 at 7.1 eV and 2.1 at 7.9 eV.", "Spin–orbit coupling, which is left out, narrows the least direct gap by 0.05 eV, and may move the onsets by as much.", "The remaining notes are on the crystal's structure and ground state.", "Its volume ends 5% smaller than in the measured structure from which it began. The calculation leaves out thermal and zero-point expansion."]}, "run_times": {"this_property": ["HSE06 single point with band energies (76 atoms, 8 k-points, bands at 5 k-points): 96 s on 32 vCPUs (Intel Xeon).", "r²SCAN+rVV10 single point with independent-particle optics (76 atoms, 24 k-points, 333 bands, k·p interpolation between the k-points): 1.7 min on 16 vCPUs (Intel Xeon).", "r²SCAN+rVV10 single point with independent-particle optics (76 atoms, 24 k-points, 1 k-point for the optics, 128 empty bands): 44 s on 16 vCPUs (Intel Xeon).", "Together these used 91 vCPU-minutes."]}}